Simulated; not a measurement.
{"formula": "MnNb2S6", "space_group": "C2/m", "property": "band gap and magnetic moments under pressure", "method": {"name": "r²SCAN+rVV10, from cells of slightly less and more volume with the shape and atoms relaxed, at 0 K", "program": "dft", "known_error": "In our tests of r²SCAN on nine mostly stiff crystals without moments, the gap's dE/d ln V was on average 1.0 eV from the measured one and its dE/dP 7 meV per GPa, though a soft crystal's error per GPa can be many times that, and those tests say nothing of a magnet's slopes."}, "notes": ["Its molecules, chains or layers are only weakly bound to one another, so the modulus, and any slope per GPa, is rough.", "The remaining notes are on the crystal's structure and ground state.", "r²SCAN+rVV10 can choose the wrong magnetic order, or give one to a crystal that really has none."], "caution": "Some of these results are doubtful; see the notes after them.", "values": {"gap_slope_with_pressure_meV_per_GPa": 3.2, "gap_slope_with_log_volume_eV": -0.1, "least_direct_gap_slope_with_log_volume_eV": 1.18, "log_moment_slope_with_log_volume": 0.19, "hydrostatic_bulk_modulus_GPa": 32.6}, "structure": {"cell": {"a": 12.068, "b": 3.291, "c": 9.931, "beta": 117.37}, "sites": [["Mn", "2a", 0, 0, 0], ["Nb", "4i", 0.3208, 0, 0.7106], ["S", "4i", 0.0063, 0, 0.2331], ["S", "4i", 0.2121, 0, 0.1227], ["S", "4i", 0.3367, 0, 0.458]], "relaxed_in": "r²SCAN+rVV10", "starting_structure": "a calculated one from the Alexandria database"}, "ground_state": {"method": "r²SCAN+rVV10", "program": "dft", "energy_above_hull_meV_per_atom": 77, "band_gap_eV": 0.14, "magnetic_order": "antiferromagnetic"}, "notes_on_the_results": {"notes": ["With 1% less and more volume (steps of 0.01 in ln V), and the shape and atoms relaxed, in the same magnetic order, the pressure changes by +0.34 and −0.31 GPa, which is a bulk modulus of 32.6 GPa. Each 1% of volume changes a by 0.76%, b by 0.11% and c by 0.39%, and the angles too.", "The r²SCAN+rVV10 gap changes by +1 meV when squeezed and by −1 meV when stretched, so dE/d ln V is −0.10 eV and dE/dP is 3.2 meV per GPa.", "The least direct gap changes by −11 meV when squeezed and by +12 meV when stretched, so its dE/d ln V is 1.18 eV and its dE/dP is −36.1 meV per GPa.", "The integral of the spin density's size, which is 0.46 μB per atom, changes by −0.19% when squeezed and by +0.19% when stretched, so d ln m/d ln V is 0.19.", "A slope of under 1 eV in the volume is within the method's error, so even its sign is unsure.", "The remaining notes are on the crystal's structure and ground state.", "Calculated moments can open a gap as narrow as this crystal's in one that is really a metal, as r²SCAN's do in TaSe₂, though a real gap may also be wider."]}, "run_times": {"this_property": ["r²SCAN+rVV10 relaxation in a fixed cell, 9 runs (18 atoms, 120 k-points, spin-polarised): from 20 s (1 step) to 50 s (5 steps) on 16 vCPUs (AMD EPYC), summing to 5.4 min.", "r²SCAN+rVV10 single point with band energies, 2 runs (18 atoms, 120 k-points, spin-polarised): 47 s (bands at 225 k-points) and 48 s (bands at 226 k-points) on 16 vCPUs (AMD EPYC).", "Together these used 1.9 vCPU-hours."]}}